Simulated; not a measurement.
{"formula": "K3GaSb2", "space_group": "Ibam", "property": "band gap", "method": {"name": "HSE06, without phonons or spin–orbit coupling, but for the values that name the coupling", "program": "dft", "known_error": "In our tests on 150 semiconductors to which it gave 1 to 4 eV, HSE06 missed the measured gap by 0.3 eV on average, and was up to about 1 eV too narrow in ionic ones."}, "notes": ["HSE06's band edges were sought on its k-mesh, at points where the ground state's bands lie at or near their edges, and where its own levels pointed to a narrower gap. So a place that symmetry doesn't fix is usually taken from those bands, and is only rough.", "The change that spin–orbit coupling makes to the gap is from HSE06 made self-consistent with it.", "In our tests on 16 gaps under 4 eV, HSE06 with the coupling was 0.2 eV narrower than measured on average, and it can be 1 eV narrower in an ionic crystal.", "Coordinates of k are in the reciprocal axes of the conventional cell."], "structure": {"cell": {"a": 8.517, "b": 14.477, "c": 7.229}, "sites": [["K", "4a", 0, 0, 0.25], ["K", "8j", 0.1906, 0.3259, 0], ["Ga", "4b", 0.5, 0, 0.25], ["Sb", "8j", 0.1854, 0.5921, 0]], "relaxed_in": "r²SCAN+rVV10", "starting_structure": "a calculated one from the Open Quantum Materials Database"}, "values": {"band_gap_eV": 1.26, "gap_type": "indirect", "valence_top_at": "near k = (0, 0, 0.25)", "conduction_bottom_at": "near k = (0, 1, 0.27)", "least_direct_gap_eV": 1.34, "least_direct_gap_at": "Γ", "band_gap_with_spin_orbit_eV": 1.14, "least_direct_gap_with_spin_orbit_eV": 1.2}, "ground_state": {"method": "r²SCAN+rVV10", "program": "dft", "energy_above_hull_meV_per_atom": 14, "band_gap_eV": 0.96, "band_gap_with_spin_orbit_eV": 0.87, "magnetic_order": "none"}, "run_times": {"this_property": ["HSE06 single point with band energies, 2 runs (12 atoms): 13 s (12 k-points, bands at 2 k-points) and 43 s (32 k-points, bands at 8 k-points) on 16 vCPUs (AMD EPYC).", "HSE06+SOC single point with band energies (12 atoms, 12 k-points, bands at 2 k-points): 54 s on 32 vCPUs (AMD EPYC).", "Together these used 44 vCPU-minutes."]}}